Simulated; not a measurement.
{"formula": "LiDyS2", "space_group": "R-3m", "property": "band gap", "method": {"name": "HSE06, without phonons or spin–orbit coupling", "program": "our DFT code", "known_error": "In our tests on six semiconductors with 4f electrons in the core, HSE06's gap was narrower than the measured one, mostly an edge of absorption, by 0.35 eV on average and by up to 0.6."}, "notes": ["HSE06's band edges were sought on its k-mesh, at points where the ground state's bands lie at or near their edges, and where its own levels pointed to a narrower gap. So a place that symmetry doesn't fix is usually taken from those bands, and is only rough.", "Real 4f levels can lie within the gap, and absorb light below it.", "Coordinates of k are in the reciprocal axes of the conventional cell.", "The remaining notes are on the crystal's structure and ground state.", "Dy is calculated as trivalent, with its 4f electrons held in the core, so their moment and levels are left out. Its PAW file is pslibrary's, regenerated with an added f projector that was set by agreement with VASP."], "caution": "The crystal's structure or ground state is in some doubt; see the notes after the results.", "structure": {"cell": {"a": 3.903, "c": 18.51}, "sites": [["Li", "3a", 0, 0, 0], ["Dy", "3b", 0, 0, 0.5], ["S", "6c", 0, 0, 0.2498]], "relaxed_in": "r²SCAN", "starting_structure": "a calculated one from the Materials Project"}, "values": {"band_gap_eV": 2.84, "gap_type": "indirect", "valence_top_at": "near k = (0.05, 0.05, 0.01)", "conduction_bottom_at": "zone-boundary point k = (0, 0.5, 1)", "least_direct_gap_eV": 3.94, "least_direct_gap_at": "zone-boundary point k = (0, 0.5, 1)"}, "ground_state": {"method": "r²SCAN", "program": "our DFT code", "energy_above_hull_meV_per_atom": 0, "band_gap_eV": 2.33, "magnetic_order_without_4f_moments": "none"}, "notes_on_the_results": {"notes": ["The remaining notes are on the crystal's structure and ground state.", "Only estimates put some other structures of this formula higher, so one may still be lower. They rest partly on a stored DFT result in VASP's r²SCAN, shifted by a fit to the scale of our DFT code's r²SCAN, and partly on a structure that a learned potential relaxed, and DFT didn't."]}, "run_times": {"this_property": ["Our DFT code, HSE06 single point with band energies (4 atoms, 108 k-points, bands at 3 k-points): 40 s on 16 vCPUs (AMD EPYC)."]}}